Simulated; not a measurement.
{"formula": "Tl2GaCl3", "space_group": "Immm", "property": "Bader charges", "method": {"name": "r²SCAN+rVV10, with Bader's analysis of the density", "program": "our DFT code", "known_error": "In our tests on over 100 crystals, our DFT code's and VASP's mean charges of an element differed by 0.01 e in the median, and by about 0.3 e at most, in perchlorates, where our DFT code's match a calculation with all the electrons."}, "notes": ["A Bader charge is not an oxidation state: in a salt it's usually smaller, and in an alloy it also counts how the atoms share the space.", "Our own script averages the atoms' charges, and gives any maximum of the density on a bond between two like atoms of a non-metal or metalloid to those atoms.", "The values leave out spin–orbit coupling.", "The remaining notes are on the crystal's structure and ground state.", "Without spin–orbit coupling, the gap in r²SCAN+rVV10 of a halide of Tl or Pb is typically about 10% too narrow.", "With spin–orbit coupling a gap in r²SCAN+rVV10 is usually too narrow, so it needn't be nearer the real one than the gap without."], "values": {"mean_charges_e": {"Tl": 0.72, "Ga": 0.74, "Cl": -0.73}, "mean_basin_volumes_Å3": {"Tl": 31.5, "Ga": 24.3, "Cl": 31.6}}, "structure": {"cell": {"a": 4.366, "b": 6.257, "c": 13.328}, "sites": [["Tl", "4i", 0, 0, 0.3306], ["Ga", "2a", 0, 0, 0], ["Cl", "2d", 0.5, 0, 0.5], ["Cl", "4j", 0.5, 0, 0.1524]], "relaxed_in": "r²SCAN+rVV10", "starting_structure": "a calculated one from the Alexandria database"}, "ground_state": {"method": "r²SCAN+rVV10", "program": "our DFT code", "energy_above_hull_meV_per_atom": 132, "magnetic_order": "none"}, "run_times": {"this_property": ["Our DFT code, r²SCAN+rVV10 single point with Bader charges (6 atoms, 192 k-points): 7 s on 4 vCPUs (AMD EPYC)."]}}